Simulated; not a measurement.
{"formula": "Mn2HfS4", "space_group": "P4_122", "property": "electric field gradients and quadrupole couplings", "method": {"name": "r²SCAN", "program": "dft", "known_error": "In our tests on 74 crystals, none a known magnet or with a U, 83 quadrupole couplings lay typically 10% from the measured ones, but small ones can be far off, and in four salts with nearly degenerate d orbitals Fe's Mössbauer splittings were mostly 1.6 to 3 times too large."}, "notes": ["The gradients are for atoms at rest. Vzz is the tensor's principal value of largest size. A coupling is the size of eQVzz/h, for the isotope's tabulated quadrupole moment Q (Stone, IAEA, INDC(NDS)-0833, 2021). A site's number counts its element's sites in the structure's order.", "Spin–orbit coupling is left out, which can move the gradients at and beside Hf. In our tests it moved some heavy elements' by next to nothing, and Bi's in Bi₂Se₃ by over half.", "The gradients are those of the magnetic state, whose order, uneven filling of the orbitals or slight distortion can give a site a gradient or an asymmetry that the structure's symmetry forbids. Where it makes a site's atoms differ, the largest is given. An NQR line leaves out the hyperfine field of that order, which would split it.", "The remaining notes are on the crystal's structure and ground state.", "r²SCAN can choose the wrong magnetic order, or give one to a crystal that really has none."], "caution": "The crystal's structure or ground state is in some doubt; see the notes after the results.", "structure": {"cell": {"a": 7.448, "c": 10.478}, "sites": [["Mn", "4a", 0, 0.2459, 0], ["Mn", "4c", 0.2496, 0.2496, 0.375], ["Hf", "4b", 0.5, 0.2361, 0], ["S", "8d", 0.0125, 0.2509, 0.7547], ["S", "8d", 0.2551, 0.4858, 0.9926]], "relaxed_in": "r²SCAN", "starting_structure": "a calculated one from the Alexandria database"}, "values": {"sites": {"Mn1": {"Vzz_1e21_V_per_m2": -0.28, "asymmetry": 0.67, "Vzz_axis": "at 82° to its shortest bond (to S)", "isotope": "55Mn", "quadrupole_coupling_size_MHz": 2.23, "highest_NQR_line_MHz": 0.624}, "Mn2": {"Vzz_1e21_V_per_m2": 1.36, "asymmetry": 0.66, "Vzz_axis": "at 89° to its shortest bond (to S)", "isotope": "55Mn", "quadrupole_coupling_size_MHz": 10.8, "highest_NQR_line_MHz": 3.03}, "Hf": {"Vzz_1e21_V_per_m2": 1.39, "asymmetry": 0.75, "isotope": "177Hf", "quadrupole_coupling_size_MHz": 113, "highest_NQR_line_MHz": 22.8}, "S1": {"Vzz_1e21_V_per_m2": 2.22, "asymmetry": 0.56, "isotope": "33S", "quadrupole_coupling_size_MHz": 3.73, "highest_NQR_line_MHz": 1.96}, "S2": {"Vzz_1e21_V_per_m2": 2.15, "asymmetry": 0.11, "isotope": "33S", "quadrupole_coupling_size_MHz": 3.61, "highest_NQR_line_MHz": 1.81}}}, "ground_state": {"method": "r²SCAN", "program": "dft", "energy_above_hull_meV_per_atom": 20, "magnetic_order": "ferrimagnetic"}, "notes_on_the_results": {"notes": ["By Löwdin's projections, Mn1's d orbitals hold 5.35 electrons, and dxy + dx²−y² − (dxz + dyz)/2 − dz² is 0.00, with z along the axis of Vzz; Mn2's d orbitals hold 5.36 electrons, and dxy + dx²−y² − (dxz + dyz)/2 − dz² is +0.03, with z along the axis of Vzz. These counts move charge from anions to cations, so they compare only between sites with like neighbours, and to about 0.03 electron. A positive imbalance makes Vzz more positive, but uneven p orbitals, which aren't counted, often outweigh it.", "The remaining notes are on the crystal's structure and ground state.", "Without a U, the gap in r²SCAN of a compound with moments on an open d shell can be several times too narrow."]}, "run_times": {"this_property": ["r²SCAN single point with electric field gradients (28 atoms, 64 k-points, spin-polarised): 32 s on 16 vCPUs (AMD EPYC).", "r²SCAN single point (28 atoms, 64 k-points, spin-polarised): 56 s on 16 vCPUs (AMD EPYC).", "Together these used 23 vCPU-minutes."]}}